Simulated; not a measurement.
{"formula": "PdCuSn", "space_group": "I4mm", "property": "optical response and colour of a metal", "method": {"name": "r²SCAN", "program": "dft", "known_error": "In our tests on 21 metals, its reflectance near 633 nm missed the measured one by 4 percentage points in the median, but by 19 to 28 in copper, TiN and AuAl₂, and in an earlier test by 38 in VN."}, "notes": ["The spectrum is that of independent particles, without local fields or spin–orbit coupling. The free electrons' damping isn't calculated, but taken as 0.1 eV. The transitions between bands are smeared by 0.1 eV, and their lifetimes, which would smooth peaks and dips, are left out.", "A reflectance is a flat surface's at normal incidence, and the colour is that of its mirror reflection in daylight. They and ε are means over polarisations. The film is free-standing and has that mean ε, and the sunlight is AM1.5G. The sphere is far smaller than the wavelength, and a value for a range is a mean over photon energy.", "r²SCAN puts the filled d bands of Cu too high, so any transitions from them begin too low, in a true metal by some tenths of an eV.", "The lowest plasmon is taken as the first energy at which ε₁ rises through zero with an ε₂ under 2, or under 5 if that zero is sharp. The strongest peak of energy loss can lie far higher. Over 8 eV ε₁ often grazes zero, so the plasmon can be many eV wide, and another zero could have counted. Its energy hasn't been tested against measurement."], "structure": {"cell": {"a": 3.412, "c": 8.282}, "sites": [["Pd", "2a", 0, 0, 0], ["Cu", "2a", 0, 0, 0.3421], ["Sn", "2a", 0, 0, 0.6702]], "relaxed_in": "r²SCAN", "starting_structure": "a calculated one from the Alexandria database"}, "values": {"unscreened_plasma_energy_of_free_electrons_eV": 7.12, "least_unscreened_plasma_energy_over_polarisations_eV": 7.02, "polarisation_of_plasmon_and_onset": "none, as they are those of the mean ε", "lowest_plasmon_eV": 15.72, "interband_onset_eV": null, "reflectance_percent": {"450 nm": 48, "550 nm": 54, "633 nm": 69, "650 nm": 72}, "permittivity_at_633_nm": {"ε1": -10, "ε2": 9.6}, "interband_ε2": {"0.5 eV": 11, "0.75 eV": 50, "1 eV": 36, "1.25 eV": 26, "1.5 eV": 19, "2 eV": 8.8, "3 eV": 9.3, "5 eV": 8.2}, "plasmonic_quality_−ε1/ε2_at_633_nm": 1.1, "colour_CIELAB": {"L*": 80, "a*": 7, "b*": 9, "C*": 12}, "sunlight_absorbed_by_an_opaque_piece_percent": 31, "daylight_through_a_10_nm_film_percent": 39, "width_of_hyperbolic_range_eV": 0.0, "absorption_of_a_small_sphere_in_water_um2_per_um3": {"400 to 700 nm": 23, "700 to 1350 nm": 3.3}, "mean_interband_ε2_from_800_to_2500_nm": 31}, "ground_state": {"method": "r²SCAN", "program": "dft", "energy_above_hull_meV_per_atom": 113, "magnetic_order": "none"}, "notes_on_the_results": {"notes": ["The free electrons' plasma energy is 7.12 eV (7.2 across c and 7.0 along c). The mean ε₁ first rises through zero at 3.41 eV, but with an ε₂ of 8.8 that is too damped to count as a plasmon. The lowest zero that is sharp, or has little loss, is the plasmon at 15.72 eV.", "Up to 8 eV, the mean ε₂ of the transitions between bands has a local peak of 56 at 0.8 eV. It is already over 1 at 0.3 eV, the lowest energy that is looked at, so no onset is given. A clear window, in which it stays under 1 just above the plasmon, is looked for only where the plasmon lies under 5 eV.", "At 633 nm, depending on the polarisation, it reflects 71% across c and 67% along c, a contrast of 4 points.", "The absorption of a small sphere of it in water has no strong, clear peak between 0.5 and 5 eV, but rises to 62 μm² per μm³ by 5 eV. The sphere's plasmon needs ε₁ near −3.5 and a small ε₂.", "From 2.44 eV to 3.82 eV, ε₁ is negative for one polarisation and positive for another, and that is the widest of several such stretches. But to count as hyperbolic it has to be larger in size than ε₂ in both, and no such range is 0.05 eV wide. Within that stretch it comes nearest at 3.24 eV, where ε is −2.8 + 8.3i across c and 3.3 + 10i along c."]}, "run_times": {"this_property": ["r²SCAN single point with independent-particle optics (3 atoms, 1,200 k-points, 300-point k-mesh for the optics, 47 bands, k·p interpolation between the k-points): 38 s on 4 vCPUs (Intel Xeon)."]}}